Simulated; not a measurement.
{"property": "core-level binding energies and their shifts (XPS)", "surface": "bare Ru(0001)", "species": "SiH2(NMe2)2 (bis(dimethylamino)silane), after a reaction on the surface. It is split into C4H13N2Si (bonded to the surface's Ru) and H (bonded to the surface's Ru). Within the adsorbate 1 Si–H bond opened.", "structure_from": "r²SCAN+rVV10 in our DFT code relaxed it, after a search with a learned potential. That search was for the whole adsorbate and met this product on the way, so other products may lie lower, and the barrier to it wasn't calculated. In that functional it lies at -4.22 eV from the clean slab and the free adsorbate.", "series": ["Core levels of the products of the adsorption of the dimethylaminosilanes on bare Ru(0001), changing the number of amino groups", "Core levels of the products of the adsorption of the disubstituted silanes, SiH2X2, on bare Ru(0001), changing the group X", "Core levels of the products of the adsorption of SiH2(NMe2)2 on the close-packed faces of bare metals, changing the metal", "Core levels of the products of the adsorption of SiH2(NMe2)2 on the metals, nitrides and oxides that meet in selective deposition, changing the surface", "Core levels of the products of the adsorption of SiH2(NMe2)2 on Ru(0001), changing how the surface is ended"], "slab": "The slab was cut from the bulk crystal, with 4 atomic layers. The lowest 2 are held at the bulk's places. Here its cell has 64 Ru, Si, 14 H, 4 C and 2 N in all, on 1.01 nm², which makes 0.99 of the added species per nm².", "definition": "A binding energy is the energy that takes one electron out of that atom's core shell, with the other electrons relaxed and the nuclei held, as in the main line of an X-ray photoelectron spectrum (XPS). It counts from the Fermi level. For a shift from a gas, the clean face's work function is added. A shift is this line less the other, so that a positive one is a higher binding energy. Its initial-state part is the change in the depth of the shell's Kohn–Sham level without a hole, and its final-state part is the rest, which is negative where the hole is better screened. Satellites, multiplets and vibrations are left out.", "method": "Plane-wave PAW DFT in VASP 6.6.1, in r²SCAN, RPBE and PBEsol, all on that one structure, with a cutoff of 450 eV, real-space projectors, Gaussian smearing of 0.15 eV, a shifted 3×3 mesh, and the Coulomb kernel cut off across the vacuum. The PAW files are Ru, Si_GW, H, C and N_GW. Each energy is the difference of two self-consistent total energies, with and without the hole (ΔSCF). The hole is spherical and has no spin, and the rest of the core is frozen. The runs have no spin. The electron goes to the Fermi level. Our own classical correction, for a charge and its mirror image with the calculated dipole, takes out the repulsion of the hole's periodic images. Charges are Bader's, from critic2, and count the hole's own. They're only a rough guide to a shift, since a hole makes its atom's basin swell, and the border between two atoms of one element moves easily. So a species' gain of Bader electrons overstates what the hole draws from the slab, most of all where its atom is bonded to the surface. A bond here is a distance within about 0.4 Å of the sum of two covalent radii. For H that is 0.3 Å, but one of the species' that bridges to the surface stays bonded until it's about a fifth further off than in the free molecule.", "scale": "The calculation gives only differences, so each functional is made to match one measured line of each element, which no shift depends on: Si 2p3/2 at 107.1 eV in SiH4 gas (our estimate from the 107.3 eV that Ozaki et al., 2016 give for Si 2p, which we take for the doublet's centre); N 1s at 405.52 eV in NH3 gas (as given by Jana and Herbert, 2023); C 1s at 290.84 eV in CH4 gas (as given by Wang and Chong, 2025); Ru 3d5/2 at 280 eV from the Fermi level in ruthenium (as given by the X-Ray Data Booklet).", "known_errors": "Our lab check was on faces of metals, clean and with atoms or small molecules. r²SCAN missed 19 measured shifts of the substrate's own top atoms by 0.07 eV on average, or 20% of their mean size (RPBE by 0.06 eV and PBEsol by 0.06 eV), and by 0.1 at most, and had the right sign in 15 of the 15 of 0.2 eV or more. It missed 34 binding energies by 0.20 eV on average, or 0.05% (RPBE by 0.26 eV and PBEsol by 0.27 eV), and by 0.7 at most. In a change of those from one species or surface to another it missed by 0.29 eV, or 23% of the changes' mean size. That met our own marks. It had no case like this one, with such a species on this sort of substrate, so these values' errors may be larger. On the molecules by which we chose the PAW files, r²SCAN's shifts differed on average from those of all-electron PySCF, whose whole core relaxes, by 0.18 eV for Si (7%; 6 molecules; 0.11 eV in the final-state part alone), 0.04 eV for N (1%; 8 molecules; 0.02 eV in the final-state part alone), 0.05 eV for C (1%; 10 molecules; 0.03 eV in the final-state part alone) and 0.34 eV for Ru (5%; 3 molecules; 0.07 eV in the final-state part alone). In tests on Al, Cu or Ru, a line moved by 0.02 eV on average and 0.07 at most with the holes twice as far apart, at the same coverage (6 holes, in PBEsol); by 0.01 eV on average and 0.02 at most with a finer k-mesh (6 holes, in PBEsol); by 0.04 eV on average and 0.14 at most with a cutoff of 600 eV and exact projectors (6 holes, in r²SCAN). At the top of a tall species the holes' distance moved one by 0.11 eV. No thicker slab of a metal was tested. No shift of a surface species from a free molecule was checked against measurements, and such a one also has the error of the face's vacuum level. The lines are for this coverage, and include the field of the species in the other cells. In three PBEsol tests outside metals, a quarter of the coverage moved a line by 0.14 to 0.37 eV, or 14 to 27% of the species' change to the vacuum level. A line also depends on its structure: bonds 0.02 Å shorter moved one molecule's Hf 4f by 0.22 eV.", "substrate": {"about": "Its own lines are of a hole in a supercell of 96 atoms of the bulk crystal, at the slab's calculated lattice. The scales' crystals have lattices of their own, so even a pure metal's line can differ a little from the one that sets its scale.", "binding_energy_eV": {"Ru 3d5/2": {"r²SCAN": 279.99, "RPBE": 280.0, "PBEsol": 279.99}}, "clean_face's_work_function_eV": {"r²SCAN": 5.05, "RPBE": 4.87, "PBEsol": 5.17}, "work_function_with_the_species_in_r²SCAN_eV": 3.9}, "lines": [{"line": "Si 2p3/2", "atom": "Si1", "which_is": "Si in C4H13N2Si, bonded to 2 N and H, and to 2 Ru of the surface", "atoms_like_it_with_itself": 1, "bond_lengths_ang": {"N": [1.73, 1.82], "H": [1.78], "surface Ru": [2.33, 2.37]}, "height_over_the_clean_face's_outermost_heavy_atom_ang": 1.9, "binding_energy_eV": {"r²SCAN": 100.09, "RPBE": 100.11, "PBEsol": 100.11}, "shifts": [{"from": "free SiH2(NMe2)2's Si bonded to 2 H and 2 N", "eV": {"r²SCAN": -1.21, "RPBE": -1.29, "PBEsol": -1.0}, "initial-state_part_in_r²SCAN_eV": 1.81, "final-state_part_in_r²SCAN_eV": -3.02}], "in_r²SCAN": {"bader_charge_without_and_with_the_hole_e": [2.14, 1.35], "species'_gain_of_bader_electrons_with_the_hole": 1.29, "correction_for_the_hole's_images_already_included_eV": -0.01}}, {"line": "N 1s", "atom": "N2", "which_is": "N in C4H13N2Si, bonded to 2 C and Si, and to Ru of the surface", "atoms_like_it_with_itself": 1, "bond_lengths_ang": {"C": [1.47, 1.47], "Si": [1.82], "surface Ru": [2.23]}, "height_over_the_clean_face's_outermost_heavy_atom_ang": 2.3, "binding_energy_eV": {"r²SCAN": 398.87, "RPBE": 398.91, "PBEsol": 399.02}, "shifts": [{"from": "free SiH2(NMe2)2's N bonded to 2 C and Si", "eV": {"r²SCAN": -0.08, "RPBE": -0.17, "PBEsol": 0.04}, "initial-state_part_in_r²SCAN_eV": 2.64, "final-state_part_in_r²SCAN_eV": -2.72}], "in_r²SCAN": {"bader_charge_without_and_with_the_hole_e": [-1.41, -1.3], "species'_gain_of_bader_electrons_with_the_hole": 0.7, "correction_for_the_hole's_images_already_included_eV": -0.02}}, {"line": "C 1s", "atom": "C3", "which_is": "C in C4H13N2Si, bonded to 3 H and N", "atoms_like_it_with_itself": 4, "bond_lengths_ang": {"H": [1.09, 1.09, 1.1], "N": [1.46]}, "height_over_the_clean_face's_outermost_heavy_atom_ang": 4.1, "doubt": "With a hole in every cell the work function is under 2 eV, so the species probably draws too many electrons. In one such test, putting the holes twice as far apart cut those by 30%, and the line by 0.11 eV. The hole draws much of an electron from the slab, although it lies over 4 Å above the surface. That state may be weak in a spectrum, whose main line would then lie higher.", "binding_energy_eV": {"r²SCAN": 285.71, "RPBE": 285.72, "PBEsol": 285.62}, "shifts": [{"from": "free SiH2(NMe2)2's C bonded to 3 H and N", "eV": {"r²SCAN": -0.5, "RPBE": -0.6, "PBEsol": -0.44}, "initial-state_part_in_r²SCAN_eV": 1.21, "final-state_part_in_r²SCAN_eV": -1.71}], "in_r²SCAN": {"bader_charge_without_and_with_the_hole_e": [0.33, -0.77], "species'_gain_of_bader_electrons_with_the_hole": 0.58, "range_of_the_like_atoms'_initial-state_shifts_from_this_one_eV": [-0.11, 0.38], "correction_for_the_hole's_images_already_included_eV": -0.17}}, {"line": "N 1s", "atom": "N4", "which_is": "N in C4H13N2Si, bonded to 2 C and Si", "atoms_like_it_with_itself": 1, "bond_lengths_ang": {"C": [1.46, 1.46], "Si": [1.73]}, "height_over_the_clean_face's_outermost_heavy_atom_ang": 3.4, "binding_energy_eV": {"r²SCAN": 398.18, "RPBE": 398.2, "PBEsol": 398.28}, "shifts": [{"from": "free SiH2(NMe2)2's N bonded to 2 C and Si", "eV": {"r²SCAN": -0.76, "RPBE": -0.87, "PBEsol": -0.7}, "initial-state_part_in_r²SCAN_eV": 1.42, "final-state_part_in_r²SCAN_eV": -2.18}], "in_r²SCAN": {"bader_charge_without_and_with_the_hole_e": [-1.52, -1.32], "species'_gain_of_bader_electrons_with_the_hole": 0.71, "correction_for_the_hole's_images_already_included_eV": -0.09}}, {"line": "Ru 3d5/2", "atom": "Ru5", "which_is": "surface Ru bonded to H and 9 Ru, and to Si of the species", "atoms_like_it_with_itself": 2, "bond_lengths_ang": {"H": [1.81], "Ru": "2.63 to 2.80", "species Si": [2.33]}, "height_over_the_clean_face's_outermost_heavy_atom_ang": 0.1, "binding_energy_eV": {"r²SCAN": 279.62, "RPBE": 279.64, "PBEsol": 279.62}, "shifts": [{"from": "the substrate's own line", "eV": {"r²SCAN": -0.37, "RPBE": -0.36, "PBEsol": -0.37}, "initial-state_part_in_r²SCAN_eV": -0.41, "final-state_part_in_r²SCAN_eV": 0.04}], "in_r²SCAN": {"bader_charge_without_and_with_the_hole_e": [-0.27, -0.53], "range_of_the_like_atoms'_initial-state_shifts_from_this_one_eV": [0.0, 0.1], "correction_for_the_hole's_images_already_included_eV": 0.0}}, {"line": "Ru 3d5/2", "atom": "Ru6", "which_is": "surface Ru bonded to H and 9 Ru", "atoms_like_it_with_itself": 2, "bond_lengths_ang": {"H": [1.92], "Ru": "2.57 to 2.73"}, "height_over_the_clean_face's_outermost_heavy_atom_ang": 0.0, "binding_energy_eV": {"r²SCAN": 279.69, "RPBE": 279.69, "PBEsol": 279.7}, "shifts": [{"from": "the substrate's own line", "eV": {"r²SCAN": -0.31, "RPBE": -0.31, "PBEsol": -0.29}, "initial-state_part_in_r²SCAN_eV": -0.24, "final-state_part_in_r²SCAN_eV": -0.07}], "in_r²SCAN": {"bader_charge_without_and_with_the_hole_e": [0.0, -0.28], "correction_for_the_hole's_images_already_included_eV": 0.0}}, {"line": "Ru 3d5/2", "atom": "Ru7", "which_is": "surface Ru bonded to 9 Ru, and to N of the species", "atoms_like_it_with_itself": 1, "bond_lengths_ang": {"Ru": "2.61 to 2.78", "species N": [2.23]}, "height_over_the_clean_face's_outermost_heavy_atom_ang": 0.1, "binding_energy_eV": {"r²SCAN": 279.85, "RPBE": 279.85, "PBEsol": 279.87}, "shifts": [{"from": "the substrate's own line", "eV": {"r²SCAN": -0.15, "RPBE": -0.15, "PBEsol": -0.12}, "initial-state_part_in_r²SCAN_eV": -0.13, "final-state_part_in_r²SCAN_eV": -0.02}], "in_r²SCAN": {"bader_charge_without_and_with_the_hole_e": [0.11, -0.17], "correction_for_the_hole's_images_already_included_eV": 0.0}}], "agreement_of_the_functionals": {"shifts_whose_sign_they_agree_on": 6, "shifts_whose_sign_they_disagree_on": 0, "other_shifts_within_0.1_eV_of_zero_in_one_or_more": 1, "their_mean_span": "0.13 eV, or 26% of the shifts' mean size"}, "clean_face's_top_atoms'_binding_energies_in_r²SCAN_eV": ["Ru bonded to 9 Ru, 0.0 Å deep: 279.65", "Ru bonded to 12 Ru, 2.0 Å deep: 280.16"], "structure": {"about": "In Å, with z along the outward normal. The atoms with lines are numbered, and the rest of the species and the slab's nearest atoms follow.", "cell_ang": [[10.788, 0.0, 0.0], [-5.394, 9.343, 0.0], [0.0, 0.0, 22.0]], "atoms": ["Si1 0.00 0.00 0.00", "N2 0.07 1.78 0.37", "C3 -1.44 -0.89 2.14", "N4 -0.14 -0.89 1.48", "Ru5 -1.36 -0.40 -1.85", "Ru6 -4.03 -0.38 -1.91", "Ru7 0.04 1.99 -1.85", "H 1.74 -0.33 -0.18", "C 1.29 2.26 1.04", "C -1.09 2.39 1.04", "H 2.19 1.83 0.57", "H 1.36 3.35 0.96", "H 1.28 1.97 2.10", "H -1.08 3.48 0.88", "H -2.02 1.99 0.62", "H -1.06 2.19 2.12", "C 0.50 -2.19 1.58", "H -0.07 -2.97 1.05", "H 1.51 -2.17 1.16", "H 0.57 -2.48 2.64", "H -1.96 0.05 2.00", "H -1.31 -1.06 3.22", "H -2.09 -1.69 1.74", "Ru 1.44 -0.41 -1.84", "H -2.64 -1.14 -0.81", "Ru -5.36 0.39 -3.97", "Ru 2.77 1.97 -1.93", "Ru -4.00 -1.95 -3.97", "Ru -2.66 0.39 -3.99", "Ru -1.31 2.72 -3.97", "Ru 1.38 2.72 -3.97", "Ru -1.31 -1.95 -3.99", "Ru -2.69 1.96 -1.93", "Ru 0.03 0.39 -3.98", "Ru -6.69 -0.39 -1.93", "Ru -1.32 4.30 -1.93", "Ru 1.39 4.30 -1.93", "Ru -5.36 1.94 -1.92", "Ru -2.67 -2.75 -1.91", "Ru -5.37 -2.73 -1.93", "Ru 0.04 -2.77 -1.93", "Ru -2.65 6.60 -1.93"]}, "run_times": ["the ground state of a slab in VASP, in PBEsol and then RPBE and then r²SCAN (85 atoms): 2,385 s on 16 vCPUs (AMD EPYC).", "a core hole of a slab in VASP, in PBEsol and then RPBE and then r²SCAN, 7 runs (85 atoms): 1,577 to 2,911 s each on 16 vCPUs (AMD EPYC, Intel Xeon)."]}